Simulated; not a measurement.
{"formula": "CaCO3", "space_group": "R-3c", "property": "the elastic constants, and the bulk, shear and Young's moduli", "method": {"name": "small strains, starting from the crystal as relaxed in r²SCAN+D3", "program": "our DFT code", "run_in": "r²SCAN+D3", "as_run": ["Our DFT code strained the relaxed crystal, in r²SCAN+D3."], "by_quantity": ["bulk modulus: r²SCAN+D3, Hill's mean"], "in_general": "The cell is strained slightly along each independent direction, its atoms are relaxed, and the elastic constants are read from the stresses, in the ground state's own method and magnetic order. The moduli are Hill's means for a dense polycrystal at 0 K. They say how a perfect crystal gives at first, and nothing of when it yields or breaks. Our DFT code, VASP or ABINIT gives the forces and stresses, and our own scripts fit the constants to them. Outside our DFT code they also relax the atoms, and they correct VASP's stress for its cutoff."}, "notes": ["Our DFT code strained the relaxed crystal, in r²SCAN+D3."], "caution": "Some of these results are doubtful; see the notes after them.", "values": {"bulk_modulus_in_GPa": 86, "shear_modulus_in_GPa": 34, "Young's_modulus_in_GPa": 89}, "structure": {"cell": {"a": 4.994, "c": 16.849}, "sites": [["Ca", "6b", 0, 0, 0], ["C", "6a", 0, 0, 0.25], ["O", "18e", 0.2574, 0, 0.25]], "relaxed_in": "r²SCAN+D3", "starting_structure": "a measured one from the Crystallography Open Database"}, "notes_on_the_results": {"notes": ["Elastic constants in GPa (atoms relaxed under strains of about 1%, x along a and y in the plane of a and b): C₁₁ = 164, C₁₂ = 68.6, C₁₃ = 63.2, C₃₃ = 90.9, C₄₄ = 36.9, C₁₄ = 22.7.", "A polycrystal, by Hill's mean: bulk modulus 85.6 GPa, shear modulus 33.7 GPa, Young's modulus 89.3 GPa, Poisson's ratio 0.33. The crystal is so anisotropic that the mean is only a rough guide, since Reuss's and Voigt's bounds put the shear modulus between 28.2 and 39.1 GPa."]}, "run_times": {"this_calculation": ["Our DFT code, r²SCAN+D3 relaxation in a fixed cell for the elastic constants, 4 runs (10 atoms, 196 k-points, 5 steps): 11 to 17 s each on 16 vCPUs, summing to 52 s.", "Our DFT code, r²SCAN+D3 relaxation in a fixed cell for the elastic constants (10 atoms, 196 k-points, 2 steps): 6 s on 4 vCPUs (AMD EPYC).", "Together these used 14 vCPU-minutes."]}}